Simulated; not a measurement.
{"formula": "K3Y2AcO6", "space_group": "C2/m", "property": "spin–orbit splittings at the band edges", "method": {"name": "r²SCAN with spin–orbit coupling", "program": "dft", "known_error": "In our tests on 11 semiconductors with no atom heavier than tellurium, r²SCAN's split-off energies were typically 5% under the measured ones (in Carrier and Wei, arXiv:cond-mat/0403409), while its gaps are usually too narrow, and its spin splittings have had only one test against measurement (Sakano et al., arXiv:1205.3005)."}, "notes": ["The bands, and so the gap, were made self-consistent with spin–orbit coupling, with no atom moved.", "The crystal has an inversion, which with time reversal keeps every level twofold, so no band's spins are split.", "Coordinates of k are in the reciprocal axes of the conventional cell.", "The remaining notes are on the crystal's structure and ground state.", "The gap in r²SCAN is typically 20 to 30% too narrow, by our tests.", "With spin–orbit coupling a gap in r²SCAN is usually too narrow, so it needn't be nearer the real one than the gap without."], "structure": {"cell": {"a": 16.233, "b": 3.574, "c": 7.507, "beta": 106.48}, "sites": [["K", "2a", 0, 0, 0], ["K", "4i", 0.3298, 0, 0.6702], ["Y", "4i", 0.3298, 0, 0.157], ["Ac", "2c", 0, 0, 0.5], ["O", "4i", 0.1612, 0, 0.6344], ["O", "4i", 0.1829, 0, 0.049], ["O", "4i", 0.4782, 0, 0.2597]], "relaxed_in": "r²SCAN", "starting_structure": "a calculated one from the Alexandria database"}, "values": {"r²SCAN_gap_without_the_coupling_eV": 4.09, "r²SCAN_gap_with_the_coupling_eV": 3.89, "valence_top_at": "zone-boundary point k = (0.5, 0.5, 0)", "conduction_bottom_at": "zone-boundary point k = (1, 0, 0)", "valence_spin_splitting_meV": 0, "valence_spin_splitting_coefficient_α_eV_Å": 0, "conduction_spin_splitting_meV": 0, "conduction_spin_splitting_coefficient_α_eV_Å": 0}, "ground_state": {"method": "r²SCAN", "program": "dft", "energy_above_hull_meV_per_atom": 31, "magnetic_order": "none"}, "notes_on_the_results": {"notes": ["Without the coupling, neither edge is a threefold level that lies clear of the other bands, so no split-off energy is given."]}, "run_times": {"this_property": ["r²SCAN+SOC single point with band energies (12 atoms, 60 k-points, with a search for the band edges over many further k-points): 5.2 min on 16 vCPUs (Intel Xeon)."]}}